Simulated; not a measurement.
{"formula": "YMg5", "space_group": "P6/mmm", "property": "plasma frequency and Fermi velocity", "method": {"name": "r²SCAN", "program": "The DFT code and BoltzTraP2 26.3.1", "known_error": "In our tests on 28 metals, its plasma frequencies missed the measured ones by 13% in the median and were mostly too high, most of all in the magnets Fe and FeSn, at 1.7 and 2.6 times the measured."}, "notes": ["BoltzTraP2 interpolated the bands from 300 irreducible k-points. The sums over the Fermi surface are at 300 K, without spin–orbit coupling. The plasma frequency is Drude's, unscreened. All electrons are taken to have one mean free path λ, which isn't calculated. Correlations that make electrons heavier are left out."], "caution": "The crystal's structure or ground state is in some doubt; see the notes after the results.", "values": {"plasma_frequency_eV": 4.48, "rms_fermi_velocity_1e5_m_per_s": 6.2, "resistivity_times_mean_free_path_1e-16_ohm_m2": 16.0, "lowest_plasma_frequency_eV": 4.13, "highest_plasma_frequency_eV": 5.1, "resistivity_times_mean_free_path_along_best_axis_1e-16_ohm_m2": 12.6, "resistivity_times_mean_free_path_along_worst_axis_1e-16_ohm_m2": 18.5}, "structure": {"cell": {"a": 5.952, "c": 4.893}, "sites": [["Y", "1a", 0, 0, 0], ["Mg", "2c", "1/3", "2/3", 0], ["Mg", "3g", 0.5, 0, 0.5]], "relaxed_in": "r²SCAN", "starting_structure": "a guess, made by putting other elements into another crystal's structure, and relaxing or resizing it with learned potentials"}, "ground_state": {"method": "r²SCAN", "program": "dft", "energy_above_hull_meV_per_atom": 67, "magnetic_order": "none"}, "notes_on_the_results": {"notes": ["The plasma frequency is 4.13 eV in the ab plane and 5.10 along c, with a root mean square of 4.48. On their own k-mesh, these sums have 0.50 states per eV and atom at the Fermi level.", "The resistivity times λ is 18.5 × 10⁻¹⁶ Ω m² in the ab plane and 12.6 along c, with a harmonic mean of 16.0.", "The remaining notes are on the crystal's structure and ground state.", "Another structure of this formula, one from Alexandria in space group Cmmm, lies 44 meV per atom below the crystal."]}, "run_times": {"this_property": ["r²SCAN single point with band energies, 2 runs (6 atoms, 392 k-points): 9 s (bands at 60 k-points) and 9 s (bands at 128 k-points) on 4 vCPUs (Intel Xeon).", "r²SCAN single point with band energies, 3 runs (6 atoms, 392 k-points): from 7 s to 16 s (both of those: bands at 320 k-points) on 16 vCPUs (Intel Xeon), summing to 32 s.", "BoltzTraP2, band interpolation and Boltzmann transport, 3 runs (6 atoms, 5 bands): from 5 s (60 irreducible k-points) to 6 s (300 irreducible k-points) on 4 vCPUs (AMD EPYC), summing to 16 s.", "Together these used 11 vCPU-minutes."]}}